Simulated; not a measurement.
{"formula": "AgAlBr3Cl", "space_group": "P1", "property": "effective masses", "method": {"name": "r²SCAN+rVV10 without spin–orbit coupling or phonons, as the bare bands' conductivity masses, averaged over each edge's carriers at 300 K", "program": "The DFT code and BoltzTraP2 26.3.1", "known_error": "We have no test on bands as narrow as its holes', whose masses depend strongly on the functional, and whose real carriers often hop as small polarons, while in our tests the electrons' masses of 12 semiconductors were 8% off HSE06's."}, "notes": ["A carrier's mass is the harmonic mean over directions.", "The distance to the next band is the least at one k-point, among the states within 0.1 eV of the edge.", "Coordinates of k are in the reciprocal axes of the conventional cell.", "The remaining notes are on the crystal's structure and ground state.", "r²SCAN+rVV10 puts Cu's and Ag's filled d levels too high, so such a compound's gap is typically 1 to 2 eV too narrow, and can close."], "caution": "Some of these results are doubtful; see the notes after them.", "values": {"electron_mass_mₑ": 0.39, "electron_masses_by_direction_mₑ": {"at 17° from [1−10]": 0.37, "at 15° from the normal to the ab plane": 0.39, "at 11° from [110]": 0.4}, "electron_density_of_states_mass_mₑ": 0.38, "effective_density_of_conduction_states_at_300_K_per_cm3": 5.8e+18, "conduction_bottom_at": "Γ", "distance_to_the_next_conduction_band_eV": 1.75, "hole_mass_mₑ": 4.3, "hole_masses_by_direction_mₑ": {"at 14° from [1−10]": 3.0, "at 15° from [110]": 3.8, "at 15° from the normal to the ab plane": 9.7}, "hole_density_of_states_mass_mₑ": 5.5, "effective_density_of_valence_states_at_300_K_per_cm3": 3.2e+20, "valence_top_at": "zone-boundary point k = (0.5, 0.5, −0.5)", "distance_to_the_next_valence_band_eV": 0.03}, "structure": {"cell": {"a": 5.784, "b": 5.811, "c": 6.681, "alpha": 115.11, "beta": 114.23, "gamma": 92.19}, "sites": [["Ag", "1a", 0, 0, 0], ["Al", "1a", 0.7594, 0.2515, 0.5062], ["Br", "1a", 0.143, 0.5859, 0.7521], ["Br", "1a", 0.4401, 0.3944, 0.2753], ["Br", "1a", 0.613, 0.1591, 0.7452], ["Cl", "1a", 0.8384, 0.9053, 0.2773]], "relaxed_in": "r²SCAN+rVV10", "starting_structure": "a calculated one from the Open Quantum Materials Database"}, "ground_state": {"method": "r²SCAN+rVV10", "program": "dft", "energy_above_hull_meV_per_atom": 12, "magnetic_order": "none"}, "notes_on_the_results": {"notes": ["HSE06 puts the valence top at zone-boundary point k = (0.5, −0.5, 0), so the holes' masses may differ from these."]}, "run_times": {"this_property": ["r²SCAN+rVV10 single point with band energies, 5 runs (6 atoms, 4×4×4 k-mesh): from 8 s (bands at 148 k-points) to 11 s (bands at 320 k-points) on 16 vCPUs (AMD EPYC), summing to 48 s.", "BoltzTraP2, band interpolation and Boltzmann transport (6 atoms, 4 bands, 670 irreducible k-points): 8 s on 4 vCPUs (Intel Xeon).", "Together these used 13 vCPU-minutes."]}}